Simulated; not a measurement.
{"formula": "(N2H6)2(N2H5)2(P6O18)", "space_group": "P-1", "property": "effective masses", "method": {"name": "r²SCAN+rVV10 without spin–orbit coupling or phonons, as the bare bands' conductivity masses, averaged over each edge's carriers at 300 K", "program": "The DFT code and BoltzTraP2 26.3.1"}, "notes": ["A carrier's mass is the harmonic mean over directions.", "The distance to the next band is the least at one k-point, among the states within 0.1 eV of the edge.", "A density-of-states mass gives the effective density of states at 300 K, and can lie under the conductivity mass where a band isn't parabolic.", "Values are capped at 50 mₑ. A heavier mass is only rough, and the interpolation's noise can make it far too light.", "Coordinates of k are in the reciprocal axes of the conventional cell.", "The remaining notes are on the crystal's structure and ground state.", "In a crystal of molecules, the gap in r²SCAN+rVV10 was typically 35 to 45% narrower than by G₀W₀ in our tests."], "caution": "Some of these results are doubtful; see the notes after them.", "structure": {"cell": {"a": 7.857, "b": 8.075, "c": 8.433, "alpha": 78.31, "beta": 74.61, "gamma": 86.36}, "sites": [["P", "2i", 0.0383, 0.1893, 0.1487], ["P", "2i", 0.1616, 0.7109, 0.5385], ["P", "2i", 0.3064, 0.0051, 0.3026], ["O", "2i", 0.0011, 0.2908, 0.2996], ["O", "2i", 0.0911, 0.6661, 0.4054], ["O", "2i", 0.1285, 0.878, 0.8648], ["O", "2i", 0.1476, 0.0253, 0.2129], ["O", "2i", 0.1539, 0.2992, 0.0008], ["O", "2i", 0.2098, 0.9109, 0.4902], ["O", "2i", 0.3135, 0.6127, 0.5854], ["O", "2i", 0.3628, 0.1725, 0.3159], ["O", "2i", 0.4403, 0.8877, 0.2207], ["N", "2i", 0.1818, 0.2135, 0.7093], ["N", "2i", 0.3275, 0.5495, 0.1126], ["N", "2i", 0.3447, 0.2814, 0.5973], ["N", "2i", 0.3921, 0.7005, 0.9915], ["H", "2i", 0.0741, 0.2565, 0.6565], ["H", "2i", 0.1647, 0.2543, 0.825], ["H", "2i", 0.1861, 0.0818, 0.7377], ["H", "2i", 0.2433, 0.5877, 0.2141], ["H", "2i", 0.2555, 0.4856, 0.0602], ["H", "2i", 0.2968, 0.7652, 0.9366], ["H", "2i", 0.3388, 0.4151, 0.5839], ["H", "2i", 0.3618, 0.2445, 0.4808], ["H", "2i", 0.4353, 0.7802, 0.0541], ["H", "2i", 0.4457, 0.2315, 0.6528], ["H", "2i", 0.4963, 0.6669, 0.9002]], "relaxed_in": "r²SCAN+rVV10", "starting_structure": "a measured one from the Crystallography Open Database"}, "values": {"electron_mass_mₑ": 0.73, "electron_masses_by_direction_mₑ": {"at 20° from [101]": 0.59, "at 7° from [1−10]": 0.63, "at 4° from [11−1]": 1.2}, "electron_density_of_states_mass_mₑ": 0.77, "effective_density_of_conduction_states_at_300_K_per_cm3": 1.7e+19, "conduction_bottom_at": "Γ", "distance_to_the_next_conduction_band_eV": 1.41, "hole_mass_mₑ": "over 50", "hole_masses_by_direction_mₑ": {"at 4° from a": 35, "at 11° from [011]": "over 50", "at 10° from [01−1]": "over 50"}, "hole_density_of_states_mass_mₑ": 19, "effective_density_of_valence_states_at_300_K_per_cm3": 2.1e+21, "valence_top_at": "zone-boundary point k = (0, 0.5, 0)", "distance_to_the_next_valence_band_eV": 0.12}, "ground_state": {"method": "r²SCAN+rVV10", "program": "dft", "energy_above_hull_meV_per_atom": 108, "magnetic_order": "none"}, "notes_on_the_results": {"notes": ["The valence band comes within 0.02 eV of its top at Γ too.", "Holes, whose edge lies at the zone-boundary point k = (0, 0.5, 0): 35.1 mₑ at 4° from a, 280 at 11° from [011] and 430 at 10° from [01−1], with a harmonic mean of 87. Their band comes within 0.02 eV of that edge at Γ, where the gap counts as direct. Their density-of-states mass, with all bands and valleys, is 18.8 mₑ. At the edge's own wavevector, the next band lies 0.27 eV lower. Among the states within 0.1 eV of the edge, that vertical distance falls to about 0.12 eV."], "on_the_method": {"known_error": "We have no test on crystals of molecules or on bands as narrow as its holes', whose masses depend strongly on the functional, and whose real carriers often hop as small polarons."}}, "run_times": {"this_property": ["r²SCAN+rVV10 single point with band energies, 5 runs (54 atoms, 18 k-points): from 18 s (bands at 61 k-points) to 46 s (bands at 320 k-points) on 16 vCPUs (AMD EPYC), summing to 2.8 min.", "BoltzTraP2, band interpolation and Boltzmann transport (54 atoms, 3 bands, 497 irreducible k-points): 4 s on 4 vCPUs (AMD EPYC).", "Together these used 46 vCPU-minutes."]}}